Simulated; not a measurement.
{"formula": "CaMgP2O7", "space_group": "P-1", "property": "surface energy and band edges", "of": {"face": "(1 0 1)", "termination": "2 O, with Mg at 0.21 Å beneath it as cut"}, "method": {"name": "r²SCAN on a slab, with HSE06 for the band edges that are marked so", "program": "dft", "known_error": "In our tests on ten faces, ionisation energies were on average 0.4 eV off in HSE06 and 0.8 in r²SCAN, and up to 1.1 and 1.7 too low (MgO), and seven faces' affinities 0.3 and 0.4 eV off on average, and up to 0.9 and 1.2; the surface energy is untested."}, "notes": ["The band edges are the crystal's own, and leave out the face's states in the gap.", "The cut breaks 7.0 Ca–O (2.54 to 2.67 Å) and 7.0 Mg–O (2.09 to 2.19 Å) bonds per nm², for the two new faces together.", "The slab is bare and stoichiometric. A learned potential (PET-OMat) chose its cut and starting positions, from which r²SCAN relaxed it, with its middle held. A reconstruction may have been missed.", "The remaining notes are on the crystal's structure and ground state.", "The gap in r²SCAN is typically 20 to 30% too narrow, by our tests."], "caution": "Some of these results are doubtful; see the notes after them.", "values": {"surface_energy_J_per_m2": 0.47, "ionisation_energy_eV": 7.85, "electron_affinity_eV": 1.76, "ionisation_energy_hse06_eV": 8.72, "electron_affinity_hse06_eV": 1.5, "gap_at_face_eV": 5.69, "filled_surface_states_above_valence_top_eV": 0.4, "tensile_surface_stress_averaged_over_directions_N_per_m": 1.4, "outer_atoms_move_out_from_slab_middle_A": {"O": {"least": -0.06, "greatest": 0.07}}}, "structure": {"cell": {"a": 6.437, "b": 6.531, "c": 6.622, "alpha": 66.14, "beta": 87.03, "gamma": 82.52}, "sites": [["Ca", "2i", 0.14, 0.2313, 0.3203], ["Mg", "2i", 0.3512, 0.4017, 0.7251], ["P", "2i", 0.142, 0.7307, 0.2493], ["P", "2i", 0.3709, 0.8615, 0.8276], ["O", "2i", 0.029, 0.3949, 0.7828], ["O", "2i", 0.066, 0.8838, 0.3631], ["O", "2i", 0.2195, 0.8947, 0.0169], ["O", "2i", 0.2716, 0.7066, 0.7534], ["O", "2i", 0.3283, 0.5542, 0.3646], ["O", "2i", 0.3743, 0.1023, 0.6575], ["O", "2i", 0.4158, 0.244, 0.063]], "relaxed_in": "r²SCAN", "starting_structure": "a guess, made by putting other elements into another crystal's structure, and relaxing or resizing it with learned potentials", "slab": {"atoms": 110, "thickness_A": 22.0, "surface_cell": {"a": 6.53, "b": 8.99, "gamma": 78.2}}}, "ground_state": {"method": "r²SCAN", "program": "dft", "energy_above_hull_meV_per_atom": 0, "magnetic_order": "none"}, "notes_on_the_results": {"notes": ["The gap is wider than any in our tests, so the band edges may be off by more than in those."]}, "run_times": {"this_property": ["The learned potential PET-OMat, first guess at the structure, which DFT may not use (22 atoms): 16 s on 4 vCPUs (AMD EPYC).", "The learned potential PET-OMat, screening and relaxations of candidate slabs, 3 runs (at most 128 atoms): from 2.1 min (1 face) to 20 min (16 faces) on 16 vCPUs, summing to 25 min.", "r²SCAN relaxation in a fixed cell, 6 runs (cell with vacuum): from 19 s (66 atoms, 9 k-points, 7 steps) to 53 s (66 atoms, 9 k-points, 6 steps) on 16 vCPUs, summing to 3.8 min.", "r²SCAN single point, 10 runs: from 13 s (22 atoms, 4×4×4 k-mesh) to 57 s (110 atoms, 12 k-points, cell with vacuum) on 16 vCPUs, summing to 4.8 min.", "r²SCAN single point, 2 runs (44 atoms, 4 k-points, cell with vacuum): 35 to 38 s each on 4 vCPUs (Intel Xeon).", "r²SCAN single point with band energies, 3 runs (bands at 20 k-points, cell with vacuum): from 33 s (66 atoms, 16 k-points) to 2.5 min (110 atoms, 12 k-points) on 16 vCPUs, summing to 4.6 min.", "r²SCAN single point with band energies, 2 runs (22 atoms, bands at 1 k-point): 16 s (3×3×3 k-mesh) and 19 s (36 k-points) on 4 vCPUs (Intel Xeon).", "HSE06 single point with band energies (22 atoms, 3×3×3 k-mesh, bands at 1 k-point): 19 s on 16 vCPUs (Intel Xeon).", "HSE06 single point, 3 runs (4 k-points, cell with vacuum): from 60 s (44 atoms) to 73 s (66 atoms) on 16 vCPUs (Intel Xeon), summing to 3.4 min.", "Together these used 11 vCPU-hours.", "These runs were for 3 cuts of its faces together."]}}